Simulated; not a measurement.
{"formula": "AgFeZr2F11", "space_group": "C2/m", "property": "magnetic ground state among collinear orders", "method": {"name": "r²SCAN+U (U = 2.5 eV on Fe)", "program": "dft", "known_error": "On oxides and halides with a U in our tests, it told rightly whether a magnet has a net moment or is an antiferromagnet in 158 of 184, missed measured ordered moments by 0.3 μB on average, and gave an order to 10 of 11 that really have none. Its competing phases and elements may have used any of our builds. Put on one zero, their energies agreed within 0.13 meV per atom in nine of ten, but about one magnetic run in fifty ended in another state."}, "notes": ["The moments are spins alone, and a site's is that within a sphere whose radius is about 0.4 of its atom's shortest bond.", "In our tests on five chlorides and bromides, the gap in r²SCAN with a U was up to 1.5 eV too narrow. We have tested no fluoride, whose gap may be several eV too narrow."], "caution": "Some of these results are doubtful; see the notes after them.", "structure": {"cell": {"a": 9.323, "b": 6.909, "c": 7.809, "beta": 116.65}, "sites": [["Ag", "2a", 0, 0, 0], ["Fe", "2c", 0, 0, 0.5], ["Zr", "4i", 0.4864, 0, 0.7592], ["F", "2d", 0, 0.5, 0.5], ["F", "4g", 0, 0.3346, 0], ["F", "4i", 0.2418, 0, 0.6544], ["F", "4i", 0.28, 0, 0.1086], ["F", "8j", 0.027, 0.2137, 0.3184]], "relaxed_in": "r²SCAN+U (U = 2.5 eV on Fe)", "starting_structure": "a calculated one from the Open Quantum Materials Database"}, "values": {"magnetic_order": "antiferromagnetic", "kind_of_order_is_decided_in_this_method": false, "net_moment_μB_per_formula_unit": 0.0, "site_moments_μB": {"Fe": [3.48, -3.48]}, "list_of_orders": [{"order": "the ground state's order (spins opposed in half of the Fe–Fe pairs at 5.80 Å and all at 7.81 Å)", "energy_meV_per_magnetic_atom": -0.3}, {"order": "spins opposed in half of the Fe–Fe pairs at 5.80 Å and none at 7.81 Å", "energy_meV_per_magnetic_atom": -0.3}, {"order": "spins opposed in all of the Fe–Fe pairs at 5.80 Å and all at 7.81 Å", "energy_meV_per_magnetic_atom": -0.1}, {"order": "spins opposed in all of the Fe–Fe pairs at 5.80 Å and none at 7.81 Å", "energy_meV_per_magnetic_atom": -0.1}, {"order": "parallel spins", "energy_meV_per_magnetic_atom": 0}]}, "ground_state": {"method": "r²SCAN+U", "program": "dft", "energy_above_hull_meV_per_atom": 43}, "notes_on_the_results": {"notes": ["By their coarse meshes of k-points, the list's energies can be several meV off.", "The lowest orders that were compared lie within 1 meV per magnetic atom of each other, so in this method the crystal would order only below about 10 K, if at all, unless other pairs of spins couple more strongly.", "The crystal's relaxation moved far from the starting structure.", "The magnetic order is undecided, since the lowest states are too close to rank with confidence. One of them has a net moment of 4.0 μB per formula unit, and the values are for another. Spins are opposed in half of the Fe–Fe pairs at 5.80 Å and in all at 6.91 Å. The spins form alternating (1 1 −1) layers, 5.0 Å apart.", "This is the lowest state found from seven collinear starts. The list's distances and energies, per Fe, are from rougher runs with fewer k-points, on the structure relaxed from parallel spins. With the full k-points, and relaxed only where that promised a gain, this state lies 0.3 meV per Fe below parallel spins. Relaxing this order promised next to no gain, so its structure is the one to which the parallel start relaxed. The gap depends on the order: in r²SCAN+U and on the same k-points, another state, with a net moment of 4.0 μB per formula unit, has a gap that is 0.06 eV narrower. The list leaves out further states, from 0.0 up.", "The electrons with a U may settle in several states, and this is the lowest that a search found in this cell."]}}